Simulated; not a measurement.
{"formula": "Pt7CuGe2", "space_group": "I4/mmm", "property": "orbital make-up of the electronic states", "method": {"name": "r²SCAN, with Löwdin's projections of the states", "program": "our DFT code", "known_error": "In our tests on 61 crystals, our DFT code and VASP agreed within 0.05 eV on a centre and 1 point on a share nine times in ten, but another choice of orbitals often changes a share by 10 to 60% of itself, and typically moves a centre by 0.1 eV, or by 0.3 for an early metal's d and 0.7 for a metal's p."}, "notes": ["Our DFT code projects the states on free atoms' orbitals, made orthogonal by Löwdin's method, and our own script averages over energy, so counts and shares are approximate.", "A shell's centre is the mean energy of the middle 80% of its filled states, over all its element's atoms, and its marks are the means around their 10% and 90% points. Its count includes its share of the bonds, so a formally empty shell has one too.", "Energies are from the Fermi level, and states are counted down to −12 eV, or −17 for Ge 4s and Ge 4p. A shell may have gaps between its marks, so its centre is a mean and needn't be a level. Weight in a distant band can pull a mark far out, and the centre too.", "Densities of states are of both spins, and are converged to about 5%, except beside narrow peaks and in dips. Those at the Fermi level are averaged over about 0.1 eV, so beside a steep edge they take in its tail.", "The rest of the states lies in shells that aren't named, such as most elements' outer s, or in no orbital, as between the atoms. Most metals' empty p shells aren't projected on, so their neighbours' counts and shares take in part of that weight.", "These states are calculated without spin–orbit coupling, which would split Pt 5d."], "values": {"filled_shells": {"Pt 5d": {"electrons_per_atom": 9.0, "centre_eV": -3.37, "lower_mark_eV": -5.8, "upper_mark_eV": -1.0}, "Cu 3d": {"electrons_per_atom": 9.7, "centre_eV": -2.11, "lower_mark_eV": -3.8, "upper_mark_eV": -0.8}, "Ge 4s": {"electrons_per_atom": 1.4, "centre_eV": -10.11, "lower_mark_eV": -11.6, "upper_mark_eV": -3.1}, "Ge 4p": {"electrons_per_atom": 2.8, "centre_eV": -5.12, "lower_mark_eV": -7.3, "upper_mark_eV": -1.5}}, "states_at_the_fermi_level_per_eV_per_atom": 0.54, "mean_states_per_eV_per_atom_in_ranges_from_the_fermi_level": {"−1.5 to 0 eV": 1.01, "−0.3 to 0 eV": 0.59, "0 to 0.3 eV": 0.47, "0 to 1.5 eV": 0.34}, "shares_at_the_fermi_level_percent": {"Pt 5d": 72, "Ge 4p": 9, "Cu 3d": 4, "Ge 4s": 2, "the rest": 13}, "states_at_the_fermi_level_per_eV_per_atom_of_its_element": {"Pt 5d": 0.56, "Cu 3d": 0.22, "Ge 4s": 0.066, "Ge 4p": 0.25}}, "structure": {"cell": {"a": 3.941, "c": 20.308}, "sites": [["Pt", "2a", 0, 0, 0], ["Pt", "4d", 0, 0.5, 0.25], ["Pt", "8g", 0, 0.5, 0.0954], ["Cu", "2b", 0, 0, 0.5], ["Ge", "4e", 0, 0, 0.1724]], "relaxed_in": "r²SCAN", "starting_structure": "a calculated one from the Alexandria database"}, "ground_state": {"method": "r²SCAN", "program": "our DFT code", "energy_above_hull_meV_per_atom": 27, "magnetic_order": "none"}, "notes_on_the_results": {"notes": ["Within 1.5 eV of the Fermi level the density of states, per eV and atom and averaged over about 0.1 eV, is highest (1.45) at −0.95 eV. Within 1.5 eV of the Fermi level it is lowest (0.21) at +0.95 eV."]}, "run_times": {"this_property": ["Our DFT code, r²SCAN single point with density of states (10 atoms, 9×9×9 k-mesh, 17×17×17 k-mesh for the density of states): 32 s on 16 vCPUs (AMD EPYC)."]}}